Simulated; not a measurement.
{"formula": "BiV5O10", "space_group": "P1", "property": "electric field gradients and quadrupole couplings", "method": {"name": "r²SCAN+U (U = 1 eV on V)", "program": "dft", "known_error": "In our tests on 74 crystals, none a known magnet or with a U, 83 quadrupole couplings lay typically 10% from the measured ones, but small ones can be far off, and in four salts with nearly degenerate d orbitals Fe's Mössbauer splittings were mostly 1.6 to 3 times too large."}, "notes": ["The gradients are for atoms at rest. Vzz is the tensor's principal value of largest size. A coupling is the size of eQVzz/h, for the isotope's tabulated quadrupole moment Q (Stone, IAEA, INDC(NDS)-0833, 2021, and for Bi arXiv:2503.19488). A site's number counts its element's sites in the structure's order. The gradients are calculated with harder PAW data than usual, which can change the gradients at elements other than Bi by about a tenth.", "Spin–orbit coupling is left out, which can move the gradients at and beside Bi. In our tests it moved some heavy elements' by next to nothing, and Bi's in Bi₂Se₃ by over half.", "The gradients are those of the magnetic state, whose order, uneven filling of the orbitals or slight distortion can give a site a gradient or an asymmetry that the structure's symmetry forbids. Where it makes a site's atoms differ, the largest is given. An NQR line leaves out the hyperfine field of that order, which would split it.", "The remaining notes are on the crystal's structure and ground state.", "In our tests on oxides, the gap in r²SCAN with a U missed measured ones by 0.5 eV on average, and was about as often too wide as too narrow.", "r²SCAN+U can choose the wrong magnetic order, or give one to a crystal that really has none."], "caution": "Some of these results are doubtful; see the notes after them.", "structure": {"cell": {"a": 9.852, "b": 9.835, "c": 10.271, "alpha": 118.68, "beta": 118.71, "gamma": 89.98}, "sites": [["Bi", "1a", 0, 0, 0], ["Bi", "1a", 0.1965, 0.202, 0.4147], ["Bi", "1a", 0.4178, 0.4291, 0.8575], ["Bi", "1a", 0.6216, 0.6424, 0.2739], ["V", "1a", 0.0409, 0.5759, 0.4357], ["V", "1a", 0.0493, 0.2483, 0.8344], ["V", "1a", 0.1652, 0.9928, 0.6426], ["V", "1a", 0.1813, 0.6639, 0.0384], ["V", "1a", 0.2412, 0.7699, 0.8326], ["V", "1a", 0.2537, 0.4449, 0.232], ["V", "1a", 0.3668, 0.1885, 0.0388], ["V", "1a", 0.3793, 0.8594, 0.4389], ["V", "1a", 0.4364, 0.9745, 0.2319], ["V", "1a", 0.4555, 0.6438, 0.6358], ["V", "1a", 0.5726, 0.3908, 0.4435], ["V", "1a", 0.5768, 0.0587, 0.8342], ["V", "1a", 0.6379, 0.1684, 0.6356], ["V", "1a", 0.6557, 0.8481, 0.0386], ["V", "1a", 0.7673, 0.5848, 0.8325], ["V", "1a", 0.7794, 0.2563, 0.2303], ["V", "1a", 0.8414, 0.3777, 0.0407], ["V", "1a", 0.8538, 0.051, 0.4417], ["V", "1a", 0.9648, 0.7868, 0.234], ["V", "1a", 0.9801, 0.4646, 0.6348], ["O", "1a", 0.0172, 0.6552, 0.6324], ["O", "1a", 0.0126, 0.3648, 0.4277], ["O", "1a", 0.0493, 0.7577, 0.4371], ["O", "1a", 0.0563, 0.0245, 0.4328], ["O", "1a", 0.0628, 0.45, 0.2346], ["O", "1a", 0.157, 0.2035, 0.0281], ["O", "1a", 0.1552, 0.7814, 0.2364], ["O", "1a", 0.1763, 0.4679, 0.0334], ["O", "1a", 0.2046, 0.8693, 0.0367], ["O", "1a", 0.2179, 0.5687, 0.8405], ["O", "1a", 0.2509, 0.9623, 0.8332], ["O", "1a", 0.2585, 0.2249, 0.8376], ["O", "1a", 0.2709, 0.6458, 0.6289], ["O", "1a", 0.3467, 0.9851, 0.6333], ["O", "1a", 0.3635, 0.4107, 0.4318], ["O", "1a", 0.3725, 0.6784, 0.4376], ["O", "1a", 0.3999, 0.06, 0.4285], ["O", "1a", 0.4231, 0.7741, 0.2456], ["O", "1a", 0.4497, 0.1598, 0.2435], ["O", "1a", 0.4618, 0.4232, 0.2403], ["O", "1a", 0.4644, 0.8503, 0.0386], ["O", "1a", 0.5582, 0.1824, 0.0387], ["O", "1a", 0.5622, 0.6138, 0.8388], ["O", "1a", 0.5693, 0.8763, 0.8344], ["O", "1a", 0.6017, 0.9767, 0.6368], ["O", "1a", 0.6071, 0.2664, 0.843], ["O", "1a", 0.6407, 0.3625, 0.6355], ["O", "1a", 0.649, 0.6149, 0.6366], ["O", "1a", 0.6698, 0.0537, 0.4337], ["O", "1a", 0.7476, 0.3782, 0.4306], ["O", "1a", 0.7658, 0.8161, 0.2442], ["O", "1a", 0.7773, 0.0796, 0.2402], ["O", "1a", 0.8089, 0.4641, 0.2401], ["O", "1a", 0.8112, 0.167, 0.0319], ["O", "1a", 0.8421, 0.555, 0.0329], ["O", "1a", 0.8556, 0.8183, 0.0341], ["O", "1a", 0.871, 0.2545, 0.8386], ["O", "1a", 0.9478, 0.5787, 0.8364], ["O", "1a", 0.9772, 0.2728, 0.6379], ["O", "1a", 0.9719, 0.0185, 0.6331]], "relaxed_in": "r²SCAN+U (U = 1 eV on V)", "starting_structure": "a calculated one from the Materials Project"}, "values": {"sites": {"Bi1": {"Vzz_1e21_V_per_m2": -147, "asymmetry": 0.04, "Vzz_axis": "at 84° to its shortest bond (to O)", "isotope": "209Bi", "quadrupole_coupling_size_MHz": 1499, "highest_NQR_line_MHz": 250}, "Bi2": {"Vzz_1e21_V_per_m2": -146, "asymmetry": 0.01, "Vzz_axis": "at 87° to its shortest bond (to O)", "isotope": "209Bi", "quadrupole_coupling_size_MHz": 1491, "highest_NQR_line_MHz": 248}, "Bi3": {"Vzz_1e21_V_per_m2": -145, "asymmetry": 0.03, "Vzz_axis": "at 88° to its shortest bond (to O)", "isotope": "209Bi", "quadrupole_coupling_size_MHz": 1480, "highest_NQR_line_MHz": 247}, "Bi4": {"Vzz_1e21_V_per_m2": -147, "asymmetry": 0.03, "Vzz_axis": "at 84° to its shortest bond (to O)", "isotope": "209Bi", "quadrupole_coupling_size_MHz": 1497, "highest_NQR_line_MHz": 249}, "V1": {"Vzz_1e21_V_per_m2": 6.49, "asymmetry": 0.69, "isotope": "51V", "quadrupole_coupling_size_MHz": 8.16, "highest_NQR_line_MHz": 1.66}, "V2": {"Vzz_1e21_V_per_m2": 6.36, "asymmetry": 0.21, "isotope": "51V", "quadrupole_coupling_size_MHz": 8.0, "highest_NQR_line_MHz": 1.71}, "V3": {"Vzz_1e21_V_per_m2": -2.79, "asymmetry": 0.59, "isotope": "51V", "quadrupole_coupling_size_MHz": 3.5, "highest_NQR_line_MHz": 0.723}, "V4": {"Vzz_1e21_V_per_m2": -6.43, "asymmetry": 0.22, "isotope": "51V", "quadrupole_coupling_size_MHz": 8.08, "highest_NQR_line_MHz": 1.72}, "V5": {"Vzz_1e21_V_per_m2": -5.02, "asymmetry": 0.55, "isotope": "51V", "quadrupole_coupling_size_MHz": 6.31, "highest_NQR_line_MHz": 1.31}, "V6": {"Vzz_1e21_V_per_m2": -5.67, "asymmetry": 0.12, "isotope": "51V", "quadrupole_coupling_size_MHz": 7.13, "highest_NQR_line_MHz": 1.53}, "V7": {"Vzz_1e21_V_per_m2": -6.44, "asymmetry": 0.07, "isotope": "51V", "quadrupole_coupling_size_MHz": 8.1, "highest_NQR_line_MHz": 1.73}, "V8": {"Vzz_1e21_V_per_m2": 5.47, "asymmetry": 0.56, "isotope": "51V", "quadrupole_coupling_size_MHz": 6.88, "highest_NQR_line_MHz": 1.43}, "V9": {"Vzz_1e21_V_per_m2": 5.15, "asymmetry": 0.52, "isotope": "51V", "quadrupole_coupling_size_MHz": 6.48, "highest_NQR_line_MHz": 1.35}, "V10": {"Vzz_1e21_V_per_m2": -1.31, "asymmetry": 0.91, "isotope": "51V", "quadrupole_coupling_size_MHz": 1.65, "highest_NQR_line_MHz": 0.322}, "V11": {"Vzz_1e21_V_per_m2": 5.34, "asymmetry": 0.33, "isotope": "51V", "quadrupole_coupling_size_MHz": 6.71, "highest_NQR_line_MHz": 1.42}, "V12": {"Vzz_1e21_V_per_m2": 5.14, "asymmetry": 0.88, "isotope": "51V", "quadrupole_coupling_size_MHz": 6.46, "highest_NQR_line_MHz": 1.27}, "V13": {"Vzz_1e21_V_per_m2": 6.43, "asymmetry": 0.8, "isotope": "51V", "quadrupole_coupling_size_MHz": 8.09, "highest_NQR_line_MHz": 1.61}, "V14": {"Vzz_1e21_V_per_m2": -6.75, "asymmetry": 0.53, "isotope": "51V", "quadrupole_coupling_size_MHz": 8.48, "highest_NQR_line_MHz": 1.77}, "V15": {"Vzz_1e21_V_per_m2": 4.7, "asymmetry": 0.34, "isotope": "51V", "quadrupole_coupling_size_MHz": 5.9, "highest_NQR_line_MHz": 1.25}, "V16": {"Vzz_1e21_V_per_m2": 5.37, "asymmetry": 0.74, "isotope": "51V", "quadrupole_coupling_size_MHz": 6.75, "highest_NQR_line_MHz": 1.36}, "V17": {"Vzz_1e21_V_per_m2": 4.55, "asymmetry": 0.54, "isotope": "51V", "quadrupole_coupling_size_MHz": 5.72, "highest_NQR_line_MHz": 1.19}, "V18": {"Vzz_1e21_V_per_m2": 5.41, "asymmetry": 0.35, "isotope": "51V", "quadrupole_coupling_size_MHz": 6.8, "highest_NQR_line_MHz": 1.44}, "V19": {"Vzz_1e21_V_per_m2": -6.78, "asymmetry": 0.35, "isotope": "51V", "quadrupole_coupling_size_MHz": 8.52, "highest_NQR_line_MHz": 1.8}, "V20": {"Vzz_1e21_V_per_m2": 6.36, "asymmetry": 0.76, "isotope": "51V", "quadrupole_coupling_size_MHz": 7.99, "highest_NQR_line_MHz": 1.61}, "O1": {"Vzz_1e21_V_per_m2": -1.27, "asymmetry": 0.08, "isotope": "17O", "quadrupole_coupling_size_MHz": 0.787, "highest_NQR_line_MHz": 0.236}, "O2": {"Vzz_1e21_V_per_m2": 2.89, "asymmetry": 0.3, "isotope": "17O", "quadrupole_coupling_size_MHz": 1.79, "highest_NQR_line_MHz": 0.527}, "O3": {"Vzz_1e21_V_per_m2": -1.7, "asymmetry": 0.71, "isotope": "17O", "quadrupole_coupling_size_MHz": 1.06, "highest_NQR_line_MHz": 0.293}, "O4": {"Vzz_1e21_V_per_m2": 3.58, "asymmetry": 0.21, "isotope": "17O", "quadrupole_coupling_size_MHz": 2.21, "highest_NQR_line_MHz": 0.658}, "O5": {"Vzz_1e21_V_per_m2": -1.61, "asymmetry": 0.37, "isotope": "17O", "quadrupole_coupling_size_MHz": 0.998, "highest_NQR_line_MHz": 0.292}, "O6": {"Vzz_1e21_V_per_m2": 3.61, "asymmetry": 0.17, "isotope": "17O", "quadrupole_coupling_size_MHz": 2.23, "highest_NQR_line_MHz": 0.666}, "O7": {"Vzz_1e21_V_per_m2": -1.22, "asymmetry": 0.76, "isotope": "17O", "quadrupole_coupling_size_MHz": 0.752, "highest_NQR_line_MHz": 0.207}, "O8": {"Vzz_1e21_V_per_m2": -1.9, "asymmetry": 0.73, "isotope": "17O", "quadrupole_coupling_size_MHz": 1.18, "highest_NQR_line_MHz": 0.325}, "O9": {"Vzz_1e21_V_per_m2": 3.63, "asymmetry": 0.24, "isotope": "17O", "quadrupole_coupling_size_MHz": 2.25, "highest_NQR_line_MHz": 0.667}, "O10": {"Vzz_1e21_V_per_m2": 3.3, "asymmetry": 0.2, "isotope": "17O", "quadrupole_coupling_size_MHz": 2.05, "highest_NQR_line_MHz": 0.609}, "O11": {"Vzz_1e21_V_per_m2": 1.29, "asymmetry": 0.97, "isotope": "17O", "quadrupole_coupling_size_MHz": 0.796, "highest_NQR_line_MHz": 0.211}, "O12": {"Vzz_1e21_V_per_m2": 3.1, "asymmetry": 0.45, "isotope": "17O", "quadrupole_coupling_size_MHz": 1.92, "highest_NQR_line_MHz": 0.556}, "O13": {"Vzz_1e21_V_per_m2": -1.34, "asymmetry": 0.9, "isotope": "17O", "quadrupole_coupling_size_MHz": 0.83, "highest_NQR_line_MHz": 0.223}, "O14": {"Vzz_1e21_V_per_m2": -2.1, "asymmetry": 0.12, "isotope": "17O", "quadrupole_coupling_size_MHz": 1.3, "highest_NQR_line_MHz": 0.389}, "O15": {"Vzz_1e21_V_per_m2": 2.2, "asymmetry": 0.96, "isotope": "17O", "quadrupole_coupling_size_MHz": 1.36, "highest_NQR_line_MHz": 0.362}, "O16": {"Vzz_1e21_V_per_m2": 1.48, "asymmetry": 0.72, "isotope": "17O", "quadrupole_coupling_size_MHz": 0.916, "highest_NQR_line_MHz": 0.254}, "O17": {"Vzz_1e21_V_per_m2": 2.8, "asymmetry": 0.37, "isotope": "17O", "quadrupole_coupling_size_MHz": 1.73, "highest_NQR_line_MHz": 0.507}, "O18": {"Vzz_1e21_V_per_m2": 3.61, "asymmetry": 0.12, "isotope": "17O", "quadrupole_coupling_size_MHz": 2.23, "highest_NQR_line_MHz": 0.668}, "O19": {"Vzz_1e21_V_per_m2": -1.33, "asymmetry": 0.42, "isotope": "17O", "quadrupole_coupling_size_MHz": 0.821, "highest_NQR_line_MHz": 0.238}, "O20": {"Vzz_1e21_V_per_m2": 2.55, "asymmetry": 0.36, "isotope": "17O", "quadrupole_coupling_size_MHz": 1.58, "highest_NQR_line_MHz": 0.462}, "O21": {"Vzz_1e21_V_per_m2": 1.35, "asymmetry": 0.48, "isotope": "17O", "quadrupole_coupling_size_MHz": 0.837, "highest_NQR_line_MHz": 0.241}, "O22": {"Vzz_1e21_V_per_m2": -1.46, "asymmetry": 0.37, "isotope": "17O", "quadrupole_coupling_size_MHz": 0.906, "highest_NQR_line_MHz": 0.265}, "O23": {"Vzz_1e21_V_per_m2": 2.64, "asymmetry": 0.61, "isotope": "17O", "quadrupole_coupling_size_MHz": 1.63, "highest_NQR_line_MHz": 0.461}, "O24": {"Vzz_1e21_V_per_m2": 1.44, "asymmetry": 0.89, "isotope": "17O", "quadrupole_coupling_size_MHz": 0.89, "highest_NQR_line_MHz": 0.24}, "O25": {"Vzz_1e21_V_per_m2": -1.07, "asymmetry": 0.18, "isotope": "17O", "quadrupole_coupling_size_MHz": 0.663, "highest_NQR_line_MHz": 0.197}, "O26": {"Vzz_1e21_V_per_m2": 2.47, "asymmetry": 0.36, "isotope": "17O", "quadrupole_coupling_size_MHz": 1.53, "highest_NQR_line_MHz": 0.448}, "O27": {"Vzz_1e21_V_per_m2": -1.42, "asymmetry": 0.38, "isotope": "17O", "quadrupole_coupling_size_MHz": 0.881, "highest_NQR_line_MHz": 0.257}, "O28": {"Vzz_1e21_V_per_m2": 1.31, "asymmetry": 0.87, "isotope": "17O", "quadrupole_coupling_size_MHz": 0.813, "highest_NQR_line_MHz": 0.22}, "O29": {"Vzz_1e21_V_per_m2": -1.34, "asymmetry": 0.27, "isotope": "17O", "quadrupole_coupling_size_MHz": 0.827, "highest_NQR_line_MHz": 0.244}, "O30": {"Vzz_1e21_V_per_m2": -1.67, "asymmetry": 0.28, "isotope": "17O", "quadrupole_coupling_size_MHz": 1.03, "highest_NQR_line_MHz": 0.305}, "O31": {"Vzz_1e21_V_per_m2": 2.91, "asymmetry": 0.21, "isotope": "17O", "quadrupole_coupling_size_MHz": 1.8, "highest_NQR_line_MHz": 0.535}, "O32": {"Vzz_1e21_V_per_m2": -1.59, "asymmetry": 0.37, "isotope": "17O", "quadrupole_coupling_size_MHz": 0.987, "highest_NQR_line_MHz": 0.289}, "O33": {"Vzz_1e21_V_per_m2": 1.37, "asymmetry": 0.81, "isotope": "17O", "quadrupole_coupling_size_MHz": 0.851, "highest_NQR_line_MHz": 0.232}, "O34": {"Vzz_1e21_V_per_m2": 1.92, "asymmetry": 0.63, "isotope": "17O", "quadrupole_coupling_size_MHz": 1.19, "highest_NQR_line_MHz": 0.334}, "O35": {"Vzz_1e21_V_per_m2": -1.31, "asymmetry": 0.7, "isotope": "17O", "quadrupole_coupling_size_MHz": 0.809, "highest_NQR_line_MHz": 0.225}, "O36": {"Vzz_1e21_V_per_m2": 2.21, "asymmetry": 0.22, "isotope": "17O", "quadrupole_coupling_size_MHz": 1.37, "highest_NQR_line_MHz": 0.407}, "O37": {"Vzz_1e21_V_per_m2": -1.41, "asymmetry": 0.4, "isotope": "17O", "quadrupole_coupling_size_MHz": 0.871, "highest_NQR_line_MHz": 0.254}, "O38": {"Vzz_1e21_V_per_m2": -0.5, "asymmetry": 0.65, "isotope": "17O", "quadrupole_coupling_size_MHz": 0.307, "highest_NQR_line_MHz": 0.086}, "O39": {"Vzz_1e21_V_per_m2": -1.43, "asymmetry": 0.31, "isotope": "17O", "quadrupole_coupling_size_MHz": 0.886, "highest_NQR_line_MHz": 0.261}, "O40": {"Vzz_1e21_V_per_m2": 1.23, "asymmetry": 0.9, "isotope": "17O", "quadrupole_coupling_size_MHz": 0.763, "highest_NQR_line_MHz": 0.205}}}, "ground_state": {"method": "r²SCAN+U", "program": "dft", "energy_above_hull_meV_per_atom": 9, "magnetic_order": "ferromagnetic"}, "notes_on_the_results": {"notes": ["By Löwdin's projections, Bi1's p orbital along the axis of Vzz holds 1.04 electrons, and the two across it 0.47 each on average; Bi2's p orbital along the axis of Vzz holds 1.07 electrons, and the two across it 0.48 each on average; Bi4's p orbital along the axis of Vzz holds 1.04 electrons, and the two across it 0.47 each on average. These counts move charge from anions to cations, so they compare only between sites with like neighbours, and to about 0.03 electron. In our tests such counts followed large changes of a gradient, but not always those of about 10%.", "Where the asymmetry is near 1, Vzz's sign and axis say little.", "The remaining notes are on the crystal's structure and ground state.", "The electrons with a U may settle in several states, and this is the lowest that a search found in this cell.", "The ground state's band edges weren't searched for again with spin–orbit coupling, so its gap with that may be too wide."]}, "run_times": {"this_property": ["r²SCAN+U single point with electric field gradients (64 atoms, 4×4×4 k-mesh, spin-polarised, 800 eV cutoff): 27 min on 32 vCPUs (AMD EPYC).", "r²SCAN+U single point (64 atoms, 4×4×4 k-mesh, spin-polarised): 21 min on 16 vCPUs (AMD EPYC).", "Together these used 20 vCPU-hours."]}}